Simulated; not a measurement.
{"formula": "Sr14CaLa", "space_group": "P4/mmm", "property": "Bader charges", "method": {"name": "r²SCAN, with Bader's analysis of the density", "program": "our DFT code", "known_error": "In our tests on over 100 crystals, our DFT code's and VASP's mean charges of an element differed by 0.01 e in the median, and by about 0.3 e at most, in perchlorates, where our DFT code's match a calculation with all the electrons."}, "notes": ["Sites are numbered by element in the order of the structure's list, and are given only where an element's atoms differ by 0.05 e or more.", "A Bader charge is not an oxidation state: in a salt it's usually smaller, and in an alloy it also counts how the atoms share the space.", "Our own script averages the atoms' charges, and gives any maximum of the density on a bond between two like atoms of a non-metal or metalloid to those atoms.", "The remaining notes are on the crystal's structure and ground state.", "r²SCAN can give a metal moments that are too large, or that the real one lacks, and can choose the wrong order."], "caution": "Some of these results are doubtful; see the notes after them.", "values": {"mean_charges_e": null}, "structure": {"cell": {"a": 8.536, "c": 12.057}, "sites": [["Sr", "1a", 0, 0, 0], ["Sr", "1c", 0.5, 0.5, 0], ["Sr", "2e", 0, 0.5, 0.5], ["Sr", "2f", 0, 0.5, 0], ["Sr", "8r", 0.2526, 0.2526, 0.2593], ["Ca", "1b", 0, 0, 0.5], ["La", "1d", 0.5, 0.5, 0.5]], "relaxed_in": "r²SCAN", "starting_structure": "a calculated one from the Alexandria database"}, "ground_state": {"method": "r²SCAN", "program": "our DFT code", "energy_above_hull_meV_per_atom": 39, "magnetic_order": "ferromagnetic", "kind_of_order_is_decided_in_this_method": false}, "notes_on_the_results": {"notes": ["A run for this analysis departs from the ground state's: a moment differs by 2.23 μB. So one of the two isn't converged, or they are in different states. For that reason its figures, which follow, don't count as the crystal's values.", "Bader charges, in e, as each element's mean: Sr +0.27, Ca −1.16 and La −2.63.", "Where an element's atoms differ, their charges by site are: Sr1 −0.13, Sr2 −0.09, Sr3 +0.64, Sr4 −0.06 and Sr5 +0.36.", "The atoms' regions have mean volumes, in Å³, of: Sr 49.5, Ca 76.5 and La 108.9.", "The remaining notes are on the crystal's structure and ground state.", "The magnetic order is undecided, since the states that were compared may fill their orbitals differently."]}, "run_times": {"this_property": ["Our DFT code, r²SCAN single point with Bader charges, 2 runs (16 atoms, 256 k-points, spin-polarised): 4.8 to 24 min each on 16 vCPUs (AMD EPYC)."]}}